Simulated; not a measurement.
{"formula": "Sr2IrO4", "space_group": "I4_1/acd", "property": "Bader charges", "method": {"name": "r²SCAN, with Bader's analysis of the density", "program": "our DFT code", "known_error": "In our tests on over 100 crystals, our DFT code's and VASP's mean charges of an element differed by 0.01 e in the median, and by about 0.3 e at most, in perchlorates, where our DFT code's match a calculation with all the electrons."}, "notes": ["Sites are numbered by element in the order of the structure's list, and are given only where an element's atoms differ by 0.05 e or more.", "A Bader charge is not an oxidation state: in a salt it's usually smaller, and in an alloy it also counts how the atoms share the space.", "Our own script averages the atoms' charges, and gives any maximum of the density on a bond between two like atoms of a non-metal or metalloid to those atoms.", "Electrons between the atoms, as in an electride, count as an atom's unless the density has a maximum there.", "The values leave out spin–orbit coupling.", "The remaining notes are on the crystal's structure and ground state.", "Without a U, r²SCAN can turn an insulating oxide or halide with moments into a metal.", "The magnetic orders were compared without spin–orbit coupling, which is strong on Ir, and can change which is lowest.", "r²SCAN can give a metal moments that are too large, or that the real one lacks, and can choose the wrong order."], "caution": "The crystal's structure or ground state is in some doubt; see the notes after the results.", "structure": {"origin_choice": 2, "cell": {"a": 5.477, "c": 25.912}, "sites": [["Sr", "16d", 0, 0.25, 0.0504], ["Ir", "8a", 0, 0.25, 0.375], ["O", "16d", 0, 0.25, 0.2953], ["O", "16f", 0.1954, 0.4454, 0.125]], "relaxed_in": "r²SCAN", "starting_structure": "a measured one from the Crystallography Open Database"}, "values": {"mean_charges_e": {"Sr": 1.6, "Ir": 1.72, "O": -1.23}, "charges_of_unlike_sites_e": {"O1": -1.33, "O2": -1.13}, "mean_basin_volumes_Å3": {"Sr": 16.4, "Ir": 11.8, "O": 13.1}}, "ground_state": {"method": "r²SCAN", "program": "our DFT code", "energy_above_hull_meV_per_atom": 7, "magnetic_order": "ferromagnetic", "kind_of_order_is_decided_in_this_method": false}, "notes_on_the_results": {"notes": ["The remaining notes are on the crystal's structure and ground state.", "The magnetic order is undecided, since the lowest states are too close to rank with confidence.", "The Ir ions lie on a symmetry axis and, by a rough count from the net moment, may have their d level partly filled. Uniform strains that split it led to no clearly lower state, but no run started from a Jahn–Teller distortion that alternates from ion to ion. So r²SCAN could have missed a gap that needs such a distortion, or an order of the orbitals or charges.", "The ground state's Fermi level lies about 0.7 eV below a gap of about 0.8 eV, with 4 holes between them for every 28 atoms.", "Spin–orbit coupling takes the ground state's density of states at the Fermi level from 0.34 to 0.26 per eV per atom.", "Spin–orbit coupling takes the ground state's largest spin moment from 0.44 to 0.09 μB."]}, "run_times": {"this_property": ["Our DFT code, r²SCAN single point with Bader charges (28 atoms, 256 k-points, spin-polarised): 49 s on 16 vCPUs (AMD EPYC)."]}}